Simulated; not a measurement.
{"formula": "La3Pt4Sn4", "space_group": "Immm", "property": "relaxed structure and formation energy", "method": {"name": "r²SCAN", "program": "our DFT code", "known_error": "On alloys and other crystals with few anions or none in our tests, it missed measured formation enthalpies by 0.05 eV per atom and volumes by 1.5% on average. Its competing phases and elements may have used any of our builds. Put on one zero, their energies agreed within 0.13 meV per atom in nine of ten, but about one magnetic run in fifty ended in another state."}, "notes": ["The values with spin–orbit coupling rest on a further run, with no atom moved. All the others leave it out. In our tests on six compounds, our DFT code and VASP differed by 0.01 eV per atom on average in the coupling's effect on the formation energy.", "The hull is built from a list of measured and predicted phases of these elements, in the same method. Most of those were relaxed by a learned potential and then loosely by DFT, which in a few left the potential's cell as it was.", "In our tests the cohesive energies of 22 transition metals missed by 0.4 eV per atom on average, and a compound carries its elements' errors in proportion.", "The states at the Fermi level are averaged over about 0.1 eV.", "A label such as La1 counts that element's sites, in the structure's order.", "The formation energy is relative to double hcp La, fcc Pt and grey Sn.", "r²SCAN puts grey tin, the reference for Sn, about 0.1 eV per atom too far below white tin, the metal (against the real difference in Mehl et al., arXiv:2010.07168). So a metal's formation energy can be about 0.1 eV too high for each Sn atom, as our fit to measured intermetallics also finds, with a wide scatter. That changes its energy above the hull only where elemental Sn is a competing phase."], "caution": "Some of these results are doubtful; see the notes after them.", "structure": {"cell": {"a": 4.386, "b": 4.705, "c": 26.305}, "sites": [["La", "2a", 0, 0, 0], ["La", "4j", 0.5, 0, 0.3487], ["Pt", "4i", 0, 0, 0.2535], ["Pt", "4j", 0.5, 0, 0.0968], ["Sn", "4i", 0, 0, 0.4466], ["Sn", "4j", 0.5, 0, 0.1965]], "relaxed_in": "r²SCAN", "before_relaxation": {"source": "a guess, made by putting other elements into a known structure and scaling its cell", "space_group": "Immm", "cell": {"a": 4.485, "b": 4.641, "c": 26.526}, "sites": [["La", "2a", 0, 0, 0], ["La", "4j", 0.5, 0, 0.3515], ["Pt", "4i", 0, 0, 0.2495], ["Pt", "4j", 0.5, 0, 0.0973], ["Sn", "4i", 0, 0, 0.4501], ["Sn", "4j", 0.5, 0, 0.1971]]}}, "values": {"formation_energy_eV_per_atom": -0.994, "energy_above_hull_meV_per_atom": 89, "cohesive_energy_eV_per_atom": 5.32, "band_gap_eV": 0.0, "states_at_fermi_level_per_eV_per_atom": 0.56, "unenhanced_sommerfeld_coefficient_mJ_per_K2_per_mol_of_atoms": 1.31, "density_g_per_cm3": 10.23, "volume_Å3_per_atom": 24.68, "magnetic_order": "none", "formation_energy_with_spin_orbit_eV_per_atom": -0.971, "band_gap_with_spin_orbit_eV": 0.0, "states_at_fermi_level_with_spin_orbit_per_eV_per_atom": 0.58, "dimensions_of_bonding": 3, "is_polar": false, "nearest_neighbours_Å": {"Pt–Sn": 2.62, "La–Pt": 3.33}, "neighbours": {"La1": "4 Pt at 3.36 Å and 8 Sn at 3.51 Å", "La2": "8 Pt (2 at 3.33, 4 at 3.52 and 2 at 3.57 Å) and 6 Sn (2 at 3.38 and 4 at 3.43 Å) [1 more Sn at 4.00 Å]", "Pt1": "4 Sn (2 at 2.66 and 2 at 2.69 Å), 4 Pt at 3.22 Å and 4 La (2 at 3.33 and 2 at 3.57 Å)", "Pt2": "3 Sn at 2.62 Å and 6 La (2 at 3.36 and 4 at 3.52 Å)", "Sn1": "2 Pt at 2.62 Å, 1 Sn at 2.81 Å and 6 La (2 at 3.38 and 4 at 3.51 Å)", "Sn2": "5 Pt (1 at 2.62, 2 at 2.66 and 2 at 2.69 Å) and 4 La at 3.43 Å [1 more La at 4.00 Å]"}, "lowest_mixture_of_other_formulas": [{"formula": "LaPtSn", "space_group": "P-62m", "share_of_atoms": 0.545, "formation_energy_eV_per_atom": -1.159, "structure_is_from": "the Materials Project"}, {"formula": "LaPt2Sn2", "space_group": "P2_1/c", "share_of_atoms": 0.455, "formation_energy_eV_per_atom": -0.991, "structure_is_by_analogy": true}], "energy_above_that_mixture_meV_per_atom": 89}, "notes_on_the_results": {"notes": ["DFT reaches this structure both by itself and after a learned potential has taken the relaxation's first steps. No distortion of lower symmetry was looked for, except any that an order of spins or orbitals brings, so the crystal may be unstable against one.", "Another structure of this formula, one from Alexandria in space group Immm too but with its atoms arranged differently, lies 36 meV per atom below the crystal. That structure has a formation energy of −1.030 eV per atom and 23.2 Å³ per atom, and is listed with 11 atoms in its primitive cell. On its own mesh of k-points, that structure's gap is zero in r²SCAN.", "No lower state came from starting with parallel or opposed spins."]}, "run_times": {"relaxation_and_ground_state": ["The learned potential PET-MAD, first guess at the structure, which DFT may not use (11 atoms): 12 s on 4 vCPUs (AMD EPYC).", "Our DFT code, r²SCAN single point, 9 runs (11 atoms): from 12 s (120 k-points, light settings) to 34 s (120 k-points, spin-polarised, light settings) on 4 vCPUs, summing to 3.6 min.", "Our DFT code, r²SCAN single point, 5 runs: from 11 s (22 atoms, 60 k-points, spin-polarised, light settings) to 56 s (22 atoms, 64 k-points, spin-polarised, light settings) on 16 vCPUs, summing to 2.2 min.", "Our DFT code, r²SCAN relaxation, 2 runs (11 atoms, 5 steps): 15 s (144 k-points) and 33 s (432 k-points) on 16 vCPUs (Intel Xeon).", "Our DFT code, r²SCAN relaxation (11 atoms, 49 k-points, 5 steps): 31 s on 4 vCPUs (Intel Xeon).", "Our DFT code, r²SCAN single point with band energies (11 atoms, 200 k-points, bands at 142 k-points): 13 s on 16 vCPUs (AMD EPYC).", "Our DFT code, r²SCAN single point with density of states (11 atoms, 144 k-points, 1,152-point k-mesh for the density of states): 13 s on 16 vCPUs (AMD EPYC).", "Our DFT code, r²SCAN+SOC single point with density of states (11 atoms, 144 k-points, 1,152-point k-mesh for the density of states): 59 s on 16 vCPUs (Intel Xeon).", "Together these used 88 vCPU-minutes."]}}